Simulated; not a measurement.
{"formula": "Y3Mg3RhCuAu", "space_group": "P-6", "property": "orbital make-up of the electronic states", "method": {"name": "r²SCAN, with Löwdin's projections of the states", "program": "our DFT code", "known_error": "In our tests on 61 crystals, our DFT code and VASP agreed within 0.05 eV on a centre and 1 point on a share nine times in ten, but another choice of orbitals often changes a share by 10 to 60% of itself, and typically moves a centre by 0.1 eV, or by 0.3 for an early metal's d and 0.7 for a metal's p."}, "notes": ["Our DFT code projects the states on free atoms' orbitals, made orthogonal by Löwdin's method, and our own script averages over energy, so counts and shares are approximate.", "A shell's centre is the mean energy of the middle 80% of its filled states, over all its element's atoms, and its marks are the means around their 10% and 90% points. Its count includes its share of the bonds, so a formally empty shell has one too.", "Energies are from the Fermi level, and states are counted down to −12 eV, or −17 for Y 4d. A shell may have gaps between its marks, so its centre is a mean and needn't be a level. Weight in a distant band can pull a mark far out, and the centre too.", "Densities of states are of both spins, and are converged to about 5%, except beside narrow peaks and in dips. Those at the Fermi level are averaged over about 0.1 eV, so beside a steep edge they take in its tail.", "The rest of the states lies in shells that aren't named, such as most elements' outer s, or in no orbital, as between the atoms. Most metals' empty p shells aren't projected on, so their neighbours' counts and shares take in part of that weight.", "The d shell of Y is wide enough to take in part of the neighbours' states, so its weight in the filled states and at the Fermi level can be too high.", "These states are calculated without spin–orbit coupling, which would split Au 5d."], "values": {"filled_shells": {"Y 4d": {"electrons_per_atom": 2.3, "centre_eV": -1.94, "lower_mark_eV": -4.6, "upper_mark_eV": -0.2}, "Rh 4d": {"electrons_per_atom": 8.6, "centre_eV": -2.44, "lower_mark_eV": -3.1, "upper_mark_eV": -1.5}, "Cu 3d": {"electrons_per_atom": 9.8, "centre_eV": -3.21, "lower_mark_eV": -3.5, "upper_mark_eV": -2.8}, "Au 5d": {"electrons_per_atom": 9.6, "centre_eV": -5.16, "lower_mark_eV": -5.4, "upper_mark_eV": -4.6}}, "states_at_the_fermi_level_per_eV_per_atom": 0.83, "mean_states_per_eV_per_atom_in_ranges_from_the_fermi_level": {"−1.5 to 0 eV": 0.49, "−0.3 to 0 eV": 0.76, "0 to 0.3 eV": 0.77, "0 to 1.5 eV": 0.57}, "shares_at_the_fermi_level_percent": {"Y 4d": 54, "Rh 4d": 5, "Cu 3d": 1, "Au 5d": 1, "the rest": 39}, "states_at_the_fermi_level_per_eV_per_atom_of_its_element": {"Y 4d": 1.35, "Rh 4d": 0.34, "Cu 3d": 0.095, "Au 5d": 0.069}}, "structure": {"cell": {"a": 7.541, "c": 3.931}, "sites": [["Y", "3j", 0.3159, 0.0721, 0], ["Mg", "3k", 0.0901, 0.6648, 0.5], ["Rh", "1b", 0, 0, 0.5], ["Cu", "1c", "1/3", "2/3", 0], ["Au", "1f", "2/3", "1/3", 0.5]], "relaxed_in": "r²SCAN", "starting_structure": "a calculated one from the Open Quantum Materials Database"}, "ground_state": {"method": "r²SCAN", "program": "our DFT code", "energy_above_hull_meV_per_atom": 0, "magnetic_order": "none"}, "notes_on_the_results": {"notes": ["Within 1.5 eV of the Fermi level the density of states, per eV and atom and averaged over about 0.1 eV, is highest (0.83) at −0.05 eV. It stays above half of that from −0.83 to +0.83 eV. Within 1.5 eV of the Fermi level it is lowest (0.26) at −1.00 eV."]}, "run_times": {"this_property": ["Our DFT code, r²SCAN single point with density of states (9 atoms, 324 k-points, 1,700-point k-mesh for the density of states): 28 s on 16 vCPUs (AMD EPYC)."]}}